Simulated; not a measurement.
{"formula": "CaPt2O6", "space_group": "P-31m", "property": "magnetic moments under pressure", "method": {"name": "r²SCAN, from cells of slightly less and more volume with the shape and atoms relaxed, at 0 K", "program": "dft", "known_error": "In our tests of r²SCAN on three strongly magnetic metals, the net moment's fall with pressure was within 12% of the measured one in two of them, but three times too small in YFe₂, and in 29 crystals whose d ln m/d ln V was 1 or more, another meta-GGA found no magnetic order in half, and typically differed by a factor of two in the rest."}, "notes": ["The values leave out spin–orbit coupling.", "The remaining notes are on the crystal's structure and ground state.", "Without a U, r²SCAN can turn an insulating oxide or halide with moments into a metal.", "The magnetic orders were compared without spin–orbit coupling, which is strong on Pt, and can change which is lowest.", "r²SCAN can give a metal moments that are too large, or that the real one lacks, and can choose the wrong order."], "caution": "The crystal's structure or ground state is in some doubt; see the notes after the results.", "structure": {"cell": {"a": 5.222, "c": 4.921}, "sites": [["Ca", "1a", 0, 0, 0], ["Pt", "2d", "1/3", "2/3", 0.5], ["O", "6k", 0.3639, 0, 0.2847]], "relaxed_in": "r²SCAN", "starting_structure": "a calculated one from the Alexandria database"}, "values": {"log_moment_slope_with_log_volume": 0.01, "hydrostatic_bulk_modulus_GPa": 93.0}, "ground_state": {"method": "r²SCAN", "program": "dft", "energy_above_hull_meV_per_atom": 80, "magnetic_order": "ferromagnetic"}, "notes_on_the_results": {"notes": ["With 2% less and more volume (steps of 0.02 in ln V), and the shape and atoms relaxed, in the same magnetic order, the pressure changes by +1.94 and −1.78 GPa, which is a bulk modulus of 93.0 GPa. Each 1% of volume changes a by 0.09% and c by 0.82%.", "The integral of the spin density's size, which is 0.23 μB per atom, changes by −0.01% when squeezed and by +0.02% when stretched, so d ln m/d ln V is 0.01. The net moment doesn't change.", "The remaining notes are on the crystal's structure and ground state.", "The Pt ions lie on a symmetry axis and, by a rough count from the net moment, may have their d level partly filled. Uniform strains that split it led to no clearly lower state, but no run started from a Jahn–Teller distortion that alternates from ion to ion. So r²SCAN could have missed a gap that needs such a distortion, or an order of the orbitals or charges.", "Spin–orbit coupling takes the ground state's density of states at the Fermi level from 0.63 to 0.79 per eV per atom. So large a change may come from a sharp peak, and is then unreliable."]}, "run_times": {"this_property": ["r²SCAN relaxation in a fixed cell, 5 runs (9 atoms, 10×10×10 k-mesh, spin-polarised): from 11 s (1 step) to 23 s (4 steps) on 16 vCPUs (AMD EPYC), summing to 86 s."]}}